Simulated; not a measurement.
{"formula": "RaZnO2", "space_group": "P3_121", "property": "orbital make-up of the electronic states", "method": {"name": "r²SCAN, with Löwdin's projections of the states", "program": "our DFT code", "known_error": "In our tests on 61 crystals, our DFT code and VASP agreed within 0.05 eV on a centre and 1 point on a share nine times in ten, but another choice of orbitals often changes a share by 10 to 60% of itself, and typically moves a centre by 0.1 eV, or by 0.3 for an early metal's d and 0.7 for a metal's p."}, "notes": ["Our DFT code projects the states on free atoms' orbitals, made orthogonal by Löwdin's method, and our own script averages over energy, so counts and shares are approximate.", "A shell's centre is the mean energy of the middle 80% of its filled states, over all its element's atoms, and its marks are the means around their 10% and 90% points. Its count includes its share of the bonds, so a formally empty shell has one too.", "What a shell has below the lowest energy that is counted, as in the 2s bands of N, O and F, is left out, so its count can be short.", "In our tests against measurement (in arXiv:1505.05245 and arXiv:2007.11150), r²SCAN put the d states of Zn and Cd 1.6 to 3.2 eV too high.", "Energies are from the valence-band top, and states are counted down to −12 eV, or −17 for Zn 3d. A shell may have gaps between its marks, so its centre is a mean and needn't be a level. Weight in a distant band can pull a mark far out, and the centre too.", "The shares of the highest filled and the lowest empty state are means over any states that are degenerate with them. Those within 0.3 eV can differ, since a flatter band nearby can outweigh that state.", "The empty d shell of Ra is projected on for the shares, and not for the counts.", "The d shell of Ra is wide enough to take in part of the neighbours' states, so its weight in the filled states can be too high.", "The values leave out spin–orbit coupling.", "The remaining notes are on the crystal's structure and ground state.", "Nearly all the compounds of Ra from which the hull is built are copies of like elements' compounds, so a missing competing phase is likelier than usual.", "The gap of an oxide of Zn, Cd, In or tetravalent Sn in r²SCAN is often half the real one."], "caution": "Some of these results are doubtful; see the notes after them.", "structure": {"cell": {"a": 5.984, "c": 6.864}, "sites": [["Ra", "3a", 0.3461, 0, "1/3"], ["Zn", "3b", 0.4202, 0, "5/6"], ["O", "6c", 0.1409, 0.7108, 0.9649]], "relaxed_in": "r²SCAN", "starting_structure": "a guess, made by putting other elements into another crystal's structure, with its cell estimated from like compounds, by learned potentials and a fit to DFT's volumes"}, "values": {"filled_shells": {"Zn 3d": {"electrons_per_atom": 9.9, "centre_eV": -4.84, "lower_mark_eV": -5.5, "upper_mark_eV": -2.8}, "O 2p": {"electrons_per_atom": 5.4, "centre_eV": -1.69, "lower_mark_eV": -5.0, "upper_mark_eV": -0.4}}, "shares_within_0.3_eV_of_the_valence_band_top_percent": {"O 2p": 82, "Zn 3d": 13, "Ra 6d": 1, "the rest": 4}, "shares_within_0.3_eV_of_the_conduction_band_bottom_percent": {"O 2p": 10, "Ra 6d": 5, "Zn 3d": 2, "the rest": 84}, "shares_of_the_highest_filled_state_percent": {"O 2p": 80, "Zn 3d": 15, "Ra 6d": 2, "the rest": 3}, "shares_of_the_lowest_empty_state_percent": {"O 2p": 6, "Ra 6d": 4, "Zn 3d": 2, "the rest": 88}}, "ground_state": {"method": "r²SCAN", "program": "our DFT code", "energy_above_hull_meV_per_atom": 0, "magnetic_order": "none"}, "notes_on_the_results": {"notes": ["The rest of the states lies in shells that aren't named, such as most elements' outer s, or in no orbital, as between the atoms. At the conduction-band bottom it is so large that the named shells are a poor description. Most metals' empty p shells aren't projected on, so their neighbours' counts and shares take in part of that weight."]}, "run_times": {"this_property": ["Our DFT code, r²SCAN single point with density of states, 2 runs (12 atoms, 100 k-points, 968-point k-mesh for the density of states): 15 to 41 s each on 16 vCPUs.", "Of these, the runs added for the analysis of the shells (methods run: r²SCAN) used 4.0 vCPU-minutes.", "Of these, the runs added for the analysis of the band edges (methods run: r²SCAN) used 11 vCPU-minutes.", "A calculation may also rest on runs that weren't added for it."]}}